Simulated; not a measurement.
{"formula": "Ti5VAu2", "space_group": "P-4m2", "property": "Mössbauer parameters", "of": {"nucleus": "197Au"}, "method": {"name": "r²SCAN", "program": "dft", "known_error": "Those of linear gold(I) were 11 to 38% too small, and those of square-planar gold(III) up to 1.9 mm/s off, most of all where the measured one is near zero. These runs use the DFT code's usual PAW data, as the ground state did."}, "notes": ["The hyperfine field rests on the calculated magnetic order, leaves out its orbital and dipolar parts, which can be as large, and isn't given as a value. It has hardly been tested at this nucleus, and may be several times off.", "Spin–orbit coupling is left out, which can move the gradients at and beside Au. In our tests it moved some heavy elements' by next to nothing, and Bi's in Bi₂Se₃ by over half.", "The gradients are those of the magnetic state, whose order, uneven filling of the orbitals or slight distortion can give a site a gradient or an asymmetry that the structure's symmetry forbids.", "Where the asymmetry is near 1, the signs and Vzz's axis say little.", "A range runs over a site's atoms, which the magnetic state makes differ.", "The line was fitted to shifts from −1.47 to +2.45 mm/s, so one outside that range may be further off.", "The remaining notes are on the crystal's structure and ground state.", "r²SCAN can give a metal moments that are too large, or that the real one lacks, and can choose the wrong order."], "structure": {"cell": {"a": 5.044, "c": 5.088}, "sites": [["Ti", "1a", 0, 0, 0], ["Ti", "4k", 0.2473, 0.5, 0.258], ["V", "1d", 0, 0, 0.5], ["Au", "2g", 0, 0.5, 0.7579]], "relaxed_in": "r²SCAN", "starting_structure": "a calculated one from the Open Quantum Materials Database"}, "values": {"sites": {"Au": {"isomer_shift_mm_per_s": null, "quadrupole_splitting_mm_per_s": {"from": 0.15, "to": 0.41}, "Vzz_1e21_V_per_m2": {"from": 1.21, "to": 3.79}, "asymmetry": {"from": 0.33, "to": 0.96}, "Vzz_axis": "at right angles to c", "contact_hyperfine_field_T": null}}}, "ground_state": {"method": "r²SCAN", "program": "dft", "energy_above_hull_meV_per_atom": 0, "magnetic_order": "antiferromagnetic"}, "notes_on_the_results": {"notes": ["The parameters are for atoms at rest. Velocities are for the γ ray of 77.3 keV. The splitting has the sign of eQVzz, for the ground level's tabulated quadrupole moment Q of +547 mb (Stone, IAEA, INDC(NDS)-0833, 2021).", "At Au the isomer shift comes out as +5.93 to +5.95 mm/s.", "At Au the calculation gives a contact hyperfine field of size 0.0 to 23.8 T.", "By Löwdin's projections in the DFT code, Au's d orbitals hold 9.45 electrons, and dxy + dx²−y² − (dxz + dyz)/2 − dz² is −0.01, with z along the axis of Vzz. These counts move charge from anions to cations, so they compare only between sites with like neighbours, and to about 0.03 electron. A positive imbalance makes Vzz more positive, but uneven p orbitals, which aren't counted, often outweigh it.", "The isomer shift is against a source in Pt, from the density at the nucleus by a straight line that is fitted to the measured shifts of 12 sites. It misses those by nearly a fifth of their range, so the shift isn't given as a value."]}, "run_times": {"this_property": ["r²SCAN single point with electric field gradients (16 atoms, 800 k-points, spin-polarised): 5.3 min on 16 vCPUs (Intel Xeon).", "r²SCAN single point with electric field gradients on a coarser k-mesh as a check (16 atoms, 350 k-points, spin-polarised): 2.8 min on 16 vCPUs (Intel Xeon).", "r²SCAN single point (16 atoms, 350 k-points, spin-polarised): 1.7 min on 16 vCPUs (AMD EPYC).", "Together these used 2.6 vCPU-hours."]}}